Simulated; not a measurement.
{"formula": "CaSi(BO3)2", "space_group": "R-3", "property": "elastic stiffness", "method": {"name": "r²SCAN, from the stresses under strains of about 1% with the atoms relaxed, at 0 K", "program": "dft", "known_error": "In our tests of r²SCAN on semiconductors and insulators without moments, the bulk modulus was typically 6% from the measured one (167 crystals), and the shear modulus 4%, mostly too high (57)."}, "notes": ["The constants are the independent ones, in Voigt's notation, with x along a and y in the plane of a and b.", "The first three moduli are a polycrystal's, as Hill's means of Reuss's and Voigt's bounds, and they give the sound speeds and the Debye temperature. The hydrostatic bulk modulus is a single crystal's, in the limit of zero pressure. The minimum conductivity is Cahill's estimate of what vibrations alone would carry in the same solid fully disordered, at high temperature, and isn't the crystal's.", "An elastically stable crystal can still have unstable vibrations.", "The remaining notes are on the crystal's structure and ground state.", "The gap in r²SCAN is typically 20 to 30% too narrow, by our tests."], "caution": "Some of these results are doubtful; see the notes after them.", "structure": {"cell": {"a": 4.616, "c": 15.314}, "sites": [["Ca", "3a", 0, 0, 0], ["Si", "3b", 0, 0, 0.5], ["B", "6c", 0, 0, 0.2307], ["O", "18f", 0.0102, 0.4048, 0.9016]], "relaxed_in": "r²SCAN", "starting_structure": "a calculated one from the Open Quantum Materials Database"}, "values": {"bulk_modulus_GPa": 154, "shear_modulus_GPa": 83.6, "young_modulus_GPa": 212, "poisson_ratio": 0.27, "elastically_stable": true, "elastic_constants_GPa": {"C11": 396, "C12": 96.1, "C13": 82.6, "C33": 177, "C44": 53.2, "C14": 17.8, "C15": -28.3}, "density_g_per_cm3": 3.27, "hydrostatic_bulk_modulus_GPa": 142, "bulk_modulus_bounds_GPa": [142, 166], "shear_modulus_bounds_GPa": [68.8, 98.4], "universal_anisotropy_index": 2.3, "bulk_over_shear_modulus": 1.84, "young_moduli_along_x_y_z_GPa": [318, 318, 149], "linear_compressibilities_along_x_y_z_per_TPa": [1.29, 1.29, 4.45], "longitudinal_sound_speed_km_per_s": 9.0, "transverse_sound_speed_km_per_s": 5.05, "mean_sound_speed_km_per_s": 5.62, "debye_temperature_K": 793, "minimum_lattice_thermal_conductivity_W_per_m_K": 2.4}, "ground_state": {"method": "r²SCAN", "program": "dft", "energy_above_hull_meV_per_atom": 68, "magnetic_order": "none"}, "notes_on_the_results": {"notes": ["The crystal is so anisotropic that its polycrystal's shear modulus, and what follows from that, is only a rough guide."]}, "run_times": {"this_property": ["r²SCAN relaxation in a fixed cell for the elastic constants, 4 runs (10 atoms, 200 k-points, 5 steps): 8 to 11 s each on 16 vCPUs (AMD EPYC), summing to 37 s.", "r²SCAN relaxation in a fixed cell for the elastic constants (10 atoms, 200 k-points, 1 step): 6 s on 4 vCPUs (AMD EPYC).", "Together these used 10 vCPU-minutes."]}}